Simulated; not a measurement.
{"formula": "Be2GeSiAs4", "space_group": "I-4", "property": "point defect", "of": {"defect": "Ce on Ge's site"}, "method": {"name": "HSE06 supercell at one k-point, with the atoms held where r²SCAN left them after a search in PBEsol, and corrected for its size", "program": "VASP 6.6.1, with our DFT code for the band gap and the permittivities, and pydefect 0.10.1 for the correction", "known_error": "Levels of a 4f shell weren't checked against measurement, but in r²SCAN Eu's lay 1.1 and 2.9 eV nearer the valence band, in two crystals, than an empirical model of spectra puts them."}, "notes": ["Charges from +2 to −4 were calculated, in a supercell of 48 atoms whose images lie 10.0 Å apart. There, at one mean-value k-point, away from Γ, VASP relaxed 28 defect structures with PBEsol, and then, with r²SCAN, the best at each charge that the defect held. A relaxation stops, often at its first step in the second functional, once it is predicted to gain under 4 meV more in the first or 8 meV in the second, and that gain is counted. One that runs out of steps may have up to 50 meV left. The size correction (after Kumagai and Oba) uses a static permittivity of 11.3 to 11.6 by axis.", "Where Ce has a partly filled d or f shell, its levels are less sure, since its structures and spins come from semilocal functionals, and a hybrid too can misplace such a shell. Spin–orbit coupling is left out, though it is strong in the f shell of Ce.", "An electron that might trap itself beside it wasn't sought. Only the nearest neighbours are listed, so longer bonds may be left out."], "caution": "Some of these results are doubtful; see the notes after them.", "values": {"host_band_gap_eV": 1.26}, "structure": {"cell": {"a": 5.367, "c": 10.745}, "sites": [["Be", "2a", 0, 0, 0], ["Be", "2c", 0, 0.5, 0.25], ["Ge", "2b", 0, 0, 0.5], ["Si", "2d", 0, 0.5, 0.75], ["As", "8g", 0.2274, 0.2441, 0.1273]], "relaxed_in": "r²SCAN", "starting_structure": "a calculated one from the Open Quantum Materials Database"}, "ground_state": {"method": "r²SCAN", "program": "our DFT code", "energy_above_hull_meV_per_atom": 0, "magnetic_order": "none"}, "notes_on_the_results": {"notes": ["VASP then ran HSE06 on three of the defect's structures and on the perfect cell, with the atoms held. Those are the states that were stable in r²SCAN or might become so, with any other spin that lay lowest in PBEsol but that neither of the two could hold, and the hybrid hasn't tested any other charge. The valence-band top is the perfect cell's highest level, moved by r²SCAN's step from its k-point to the true top, and the gap of 1.3 eV is HSE06's by our DFT code.", "At a charge of 0 it was run only without spin, between two states that have spin. So a lower state there may have been missed, and the level that skips it isn't settled.", "A carrier is widely spread in the hybrid. In so small a cell its exchange with itself and the size correction then make its level too deep, so that isn't settled.", "As the Fermi level rises through the gap, the defect's charge seems to go from +1 to −1. (+1/−1) isn't settled, and came out 0.18 eV above the valence-band top and 1.08 eV below the conduction-band bottom. It takes more than one electron at once, but there the charge 0 lies 0.02 eV higher, so near that a negative U isn't shown.", "Counting from the valence-band top, the study from r²SCAN's energies, in the same gap, has (0/−1) at 0.69 eV.", "At a charge of −1, with one unpaired electron and 98% of the atoms' spin on one Ce, it has 4 As at 2.72 to 3.05 Å, 2 Be at 3.18 to 3.24 Å and 1 Si at 3.27 Å, where Ge had 4 As at 2.43 Å, and lies 0.8 Å off the site. At a charge of +1, with one unpaired electron and 78% of the atoms' spin on one Ce, it has 4 As at 2.68 to 3.00 Å, 1 Be at 3.16 Å and 1 Si at 3.18 Å, where Ge had 4 As at 2.43 Å, and lies 0.9 Å off the site.", "At a charge of +1, HSE06 leaves a force of 0.8 eV/Å, net of any in the perfect cell, on an atom, so that state might gain up to some tenths of an eV by relaxing. At a charge of +1 a carrier has a wide orbital, which in so small a cell gains up to 0.14 eV too much by exchange with itself, so it may be bound that much less.", "The remaining notes are on the crystal's structure and ground state.", "At its size, the gap in r²SCAN is typically 20 to 40% too narrow, by our tests, and can be under half the real one."]}, "run_times": {"this_property": ["Our DFT code, r²SCAN single point (8 atoms, 75 k-points): 5 s on 4 vCPUs (AMD EPYC).", "Our DFT code, HSE06 single point with band energies (8 atoms, 5×5×5 k-mesh, bands at 2 k-points): 59 s on 16 vCPUs (AMD EPYC).", "Our DFT code, r²SCAN single point with band energies (8 atoms, 128 k-points, bands at 4 k-points): 10 s on 4 vCPUs (AMD EPYC).", "Our DFT code, r²SCAN DFPT Γ-point phonons, permittivity and Born charges with their ground state (8 atoms, 128 k-points, 432-point k-mesh for the density and further k-points of its own for the field's response): 75 s on 16 vCPUs (AMD EPYC).", "pydefect, finite-size charge corrections, 36 runs: 2 to 3 s each on 4 vCPUs (AMD EPYC), summing to 77 s.", "Its runs, timed or not, include those on the perfect crystal, and the semilocal search for the defect's structures."]}}